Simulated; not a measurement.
{"formula": "BaCu2GeSe4", "space_group": "P3_121", "property": "point defect", "of": {"defect": "Nd on Cu's site"}, "method": {"name": "HSE06 supercell at one k-point, with the atoms held where r²SCAN+rVV10 left them after a search in PBEsol, and corrected for its size, with the 4f electrons of Nd held in the core, as many as Nd³⁺ has", "program": "VASP 6.6.1, with our DFT code for the band gap and the permittivities, and pydefect 0.10.1 for the correction", "known_error": "This sort of defect wasn't checked systematically, but donors' levels deeper than 0.1 eV were 0.3 eV from measured ones on average, and anion vacancies' 0.5 eV; any level at which the 4f shell of Nd gains or loses an electron is missing, and so is any charge that needs one."}, "notes": ["Charges from +2 to −2 were calculated, in a supercell of 72 atoms whose images lie 11.2 Å apart. There, at one mean-value k-point, away from Γ, VASP relaxed 21 defect structures with PBEsol, and then, with r²SCAN+rVV10, the best at each charge that the defect held. A relaxation stops, often at its first step in the second functional, once it is predicted to gain under 4 meV more in the first or 8 meV in the second, and that gain is counted. One that runs out of steps may have up to 50 meV left. The size correction (after Kumagai and Oba) uses a static permittivity of 11.7 to 11.9 by axis.", "The remaining notes are on the crystal's structure and ground state.", "r²SCAN+rVV10 puts Cu's and Ag's filled d levels too high, so such a compound's gap is typically 0.6 to 1.1 eV too narrow, and can close."], "caution": "Some of these results are doubtful; see the notes after them.", "values": {"host_band_gap_eV": 1.67, "stable_charges": [2, 0, -2], "further_charges_may_be_stable": true, "transition_levels": [{"charges": "+2/0", "above_valence_band_eV": 0.96, "below_conduction_band_eV": 0.71}, {"charges": "0/-2", "above_valence_band_eV": 1.63, "below_conduction_band_eV": 0.04}]}, "structure": {"cell": {"a": 6.493, "c": 16.159}, "sites": [["Ba", "3a", 0.4508, 0, "1/3"], ["Cu", "6c", 0.0752, 0.4289, 0.4217], ["Ge", "3b", 0.2866, 0, "5/6"], ["Se", "6c", 0.0372, 0.5317, 0.0517], ["Se", "6c", 0.1054, 0.7706, 0.4965]], "relaxed_in": "r²SCAN+rVV10", "starting_structure": "a calculated one from the Materials Project"}, "ground_state": {"method": "r²SCAN+rVV10", "program": "our DFT code", "energy_above_hull_meV_per_atom": 10, "magnetic_order": "none"}, "notes_on_the_results": {"notes": ["VASP then ran HSE06 on five of the defect's structures and on the perfect cell, with the atoms held. Those are the states that were stable in r²SCAN or might become so, and the hybrid hasn't tested any other charge. The valence-band top is the perfect cell's highest level, moved by r²SCAN's step from its k-point to the true top, and the gap of 1.7 eV is HSE06's by our DFT code.", "As the Fermi level rises through the gap, the defect's charge goes from +2 to 0, then −2. (+2/0) lies 0.96 eV above the valence-band top and 0.71 eV below the conduction-band bottom. It takes more than one electron at once (negative U), and there the charge +1 lies 0.11 eV higher. (0/−2) lies 1.63 eV above the valence-band top and 0.04 eV below the conduction-band bottom. It takes more than one electron at once, but there the charge −1 lies 0.09 eV higher, so near that a negative U isn't shown.", "Counting from the valence-band top, the study from r²SCAN+rVV10's energies, in the same gap, has (+2/0) at 0.87 eV; (0/−2) at 1.53 eV.", "At a charge of +2, it has 6 Se at 2.78 to 3.31 Å and 1 Ge at 3.39 Å, where Cu had 4 Se at 2.42 to 2.48 Å, and lies 1.3 Å off the site, and one Se atom has moved 0.7 Å away from the defect's site. At a charge of 0, it has 5 Se at 2.75 to 3.15 Å, 1 Ge at 2.94 Å and 1 Cu at 3.35 Å, where Cu had 4 Se at 2.42 to 2.48 Å (of which 1 Se is now 3.71 Å away), and lies 1.5 Å off the site. At a charge of −2, it has 6 Se at 2.77 to 3.20 Å, 1 Ge at 2.90 Å and 1 Cu at 3.08 Å, where Cu had 4 Se at 2.42 to 2.48 Å (of which 1 Se is now 4.17 Å away), and lies 2.0 Å off the site, and 3 Se atoms have moved 0.8 to 1.0 Å off their sites.", "The 4f electrons of Nd are held in the core, so any band edge, level or trapping that they would bring is left out. That near the conduction-band bottom, and at so high a charge, (0/−2) may not lie in the gap at all, given the error of the correction for the cell's size.", "At a charge of −2 it has moved so far that it is really an interstitial beside a vacancy. Only the nearest neighbours are listed, so longer bonds may be left out."]}, "run_times": {"this_property": ["Our DFT code, r²SCAN single point, 2 runs (24 atoms): 37 s (36 k-points) and 69 s (72 k-points) on 4 vCPUs (AMD EPYC).", "Our DFT code, r²SCAN single point with band energies, 2 runs (24 atoms, 50 k-points): 24 s (bands at 7 k-points) and 50 s (bands at 51 k-points) on 16 vCPUs (AMD EPYC).", "Our DFT code, r²SCAN single point with band energies (24 atoms, 50 k-points, bands at 3 k-points): 61 s on 4 vCPUs (AMD EPYC).", "Our DFT code, HSE06 single point with band energies (24 atoms, 36 k-points, bands at 3 k-points): 4.2 min on 32 vCPUs (AMD EPYC).", "Our DFT code, r²SCAN single point with band energies (24 atoms, 50 k-points, bands at 4 k-points): 36 s on 4 vCPUs (AMD EPYC).", "Our DFT code, r²SCAN DFPT Γ-point phonons, permittivity and Born charges with their ground state (24 atoms, 50 k-points, 147-point k-mesh for the density and further k-points of its own for the field's response): 8.6 min on 16 vCPUs (AMD EPYC).", "pydefect, finite-size charge corrections, 25 runs: 2 to 3 s each on 4 vCPUs, summing to 54 s.", "Its runs, timed or not, include those on the perfect crystal, and the semilocal search for the defect's structures."]}}